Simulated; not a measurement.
{"formula": "CsHIF", "space_group": "Cm", "property": "Bader charges", "method": {"name": "r²SCAN+rVV10, with Bader's analysis of the density", "program": "our DFT code", "known_error": "In our tests on over 100 crystals, our DFT code's and VASP's mean charges of an element differed by 0.01 e in the median, and by about 0.3 e at most, in perchlorates, where our DFT code's match a calculation with all the electrons."}, "notes": ["A Bader charge is not an oxidation state: in a salt it's usually smaller, and in an alloy it also counts how the atoms share the space.", "Our own script averages the atoms' charges, and gives any maximum of the density on a bond between two like atoms of a non-metal or metalloid to those atoms.", "The values leave out spin–orbit coupling.", "The remaining notes are on the crystal's structure and ground state.", "The gap of a halide in r²SCAN+rVV10 is typically 25 to 35% too narrow, by our tests.", "With spin–orbit coupling a gap in r²SCAN+rVV10 is usually too narrow, so it needn't be nearer the real one than the gap without."], "values": {"mean_charges_e": {"Cs": 0.86, "H": 0.67, "I": -0.74, "F": -0.79}, "mean_basin_volumes_Å3": {"Cs": 38.9, "H": 1.9, "I": 58.9, "F": 18.9}}, "structure": {"cell": {"a": 8.419, "b": 5.62, "c": 5.076, "beta": 90.26}, "sites": [["Cs", "2a", 0, 0, 0], ["H", "2a", 0.4226, 0, 0.2653], ["I", "2a", 0.6445, 0, 0.5206], ["F", "2a", 0.3477, 0, 0.1202]], "relaxed_in": "r²SCAN+rVV10", "starting_structure": "a calculated one from the Alexandria database"}, "ground_state": {"method": "r²SCAN+rVV10", "program": "our DFT code", "energy_above_hull_meV_per_atom": 5, "magnetic_order": "none"}, "run_times": {"this_property": ["Our DFT code, r²SCAN+rVV10 single point with Bader charges (4 atoms, 360 k-points): 23 s on 4 vCPUs (Intel Xeon)."]}}